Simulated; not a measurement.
{"formula": "CaRh6P4", "space_group": "P-6m2", "property": "orbital make-up of the electronic states", "method": {"name": "r²SCAN, with Löwdin's projections of the states", "program": "our DFT code", "known_error": "In our tests on 61 crystals, our DFT code and VASP agreed within 0.05 eV on a centre and 1 point on a share nine times in ten, but another choice of orbitals often changes a share by 10 to 60% of itself, and typically moves a centre by 0.1 eV, or by 0.3 for an early metal's d and 0.7 for a metal's p."}, "notes": ["Our DFT code projects the states on free atoms' orbitals, made orthogonal by Löwdin's method, and our own script averages over energy, so counts and shares are approximate.", "A shell's centre is the mean energy of the middle 80% of its filled states, over all its element's atoms, and its marks are the means around their 10% and 90% points. Its count includes its share of the bonds, so a formally empty shell has one too.", "Energies are from the Fermi level, and states are counted down to −12 eV, or −17 for P 3p. A shell may have gaps between its marks, so its centre is a mean and needn't be a level. Weight in a distant band can pull a mark far out, and the centre too.", "Densities of states are of both spins, and are converged to about 5%, except beside narrow peaks and in dips. Those at the Fermi level are averaged over about 0.1 eV, so beside a steep edge they take in its tail.", "The rest of the states lies in shells that aren't named, such as most elements' outer s, or in no orbital, as between the atoms. Most metals' empty p shells aren't projected on, so their neighbours' counts and shares take in part of that weight.", "The empty d shell of Ca is projected on for the shares, and not for the counts.", "The d shell of Ca is wide enough to take in part of the neighbours' states, so its weight at the Fermi level can be too high."], "structure": {"cell": {"a": 6.984, "c": 3.669}, "sites": [["Ca", "1a", 0, 0, 0], ["Rh", "3j", 0.5337, 0.4663, 0], ["Rh", "3k", 0.1987, 0.8013, 0.5], ["P", "1c", "1/3", "2/3", 0], ["P", "3k", 0.8116, 0.1884, 0.5]], "relaxed_in": "r²SCAN", "starting_structure": "a calculated one from the Open Quantum Materials Database"}, "values": {"filled_shells": {"Rh 4d": {"electrons_per_atom": 8.3, "centre_eV": -3.33, "lower_mark_eV": -6.2, "upper_mark_eV": -1.2}, "P 3p": {"electrons_per_atom": 3.5, "centre_eV": -5.34, "lower_mark_eV": -7.3, "upper_mark_eV": -1.9}}, "states_at_the_fermi_level_per_eV_per_atom": 0.47, "mean_states_per_eV_per_atom_in_ranges_from_the_fermi_level": {"−1.5 to 0 eV": 0.45, "−0.3 to 0 eV": 0.47, "0 to 0.3 eV": 0.41, "0 to 1.5 eV": 0.42}, "shares_at_the_fermi_level_percent": {"Rh 4d": 69, "P 3p": 21, "Ca 3d": 4, "the rest": 7}, "states_at_the_fermi_level_per_eV_per_atom_of_its_element": {"Ca 3d": 0.19, "Rh 4d": 0.6, "P 3p": 0.27}}, "ground_state": {"method": "r²SCAN", "program": "our DFT code", "energy_above_hull_meV_per_atom": 41, "magnetic_order": "none"}, "notes_on_the_results": {"notes": ["Within 1.5 eV of the Fermi level the density of states, per eV and atom and averaged over about 0.1 eV, is highest (0.80) at the lower end of that range. Within 1.5 eV of the Fermi level it is lowest (0.18) at +0.90 eV."]}, "run_times": {"this_property": ["Our DFT code, r²SCAN single point with density of states, 2 runs (11 atoms, 360 k-points, 2,178-point k-mesh for the density of states): 25 to 28 s each on 16 vCPUs (AMD EPYC).", "Of these, the runs added for the analysis of the shells (methods run: r²SCAN) used 6.7 vCPU-minutes.", "Of these, the runs added for the analysis of the Fermi level (methods run: r²SCAN) used 7.5 vCPU-minutes.", "A calculation may also rest on runs that weren't added for it."]}}